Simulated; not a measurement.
{"formula": "GeAs2O4", "space_group": "P2_1/c", "property": "point defect", "of": {"defect": "Al on Ge's site"}, "method": {"name": "HSE06 supercell at one k-point, with the atoms held where r²SCAN left them after a search in PBEsol, and corrected for its size", "program": "VASP 6.6.1, with our DFT code for the band gap and the permittivities, and pydefect 0.10.1 for the correction"}, "notes": ["Charges from +1 to −1 were calculated, in a supercell of 84 atoms whose images lie 10.5 Å apart. There, at one mean-value k-point, away from Γ, VASP relaxed eight defect structures with PBEsol, and then, with r²SCAN, the best at each charge that the defect held. A relaxation stops, often at its first step in the second functional, once it is predicted to gain under 4 meV more in the first or 8 meV in the second, and that gain is counted. One that runs out of steps may have up to 50 meV left. The size correction (after Kumagai and Oba) uses a static permittivity of 7.8 to 16.6 by axis.", "Only the nearest neighbours are listed, so longer bonds may be left out.", "The remaining notes are on the crystal's structure and ground state.", "The gap in r²SCAN is typically 20 to 30% too narrow, by our tests."], "caution": "Some of these results are doubtful; see the notes after them.", "structure": {"cell": {"a": 6.948, "b": 11.802, "c": 5.835, "beta": 110.27}, "sites": [["Ge", "4e", 0.0034, 0.1766, 0.4376], ["As", "4e", 0.2713, 0.5867, 0.7144], ["As", "4e", 0.3775, 0.1403, -0.0005], ["O", "4e", 0.1661, 0.703, 0.5212], ["O", "4e", 0.1737, 0.2269, 0.8097], ["O", "4e", 0.2173, 0.0172, 0.972], ["O", "4e", 0.4613, 0.1056, 0.7471]], "relaxed_in": "r²SCAN", "starting_structure": "a guess, made by putting other elements into another crystal's structure, and relaxing or resizing it with learned potentials"}, "values": {"host_band_gap_eV": 3.98, "stable_charges": [1, 0], "transition_levels": [{"charges": "+1/0", "above_valence_band_eV": 2.37, "below_conduction_band_eV": 1.61}]}, "ground_state": {"method": "r²SCAN", "program": "our DFT code", "energy_above_hull_meV_per_atom": 147, "magnetic_order": "none"}, "notes_on_the_results": {"notes": ["VASP then ran HSE06 on three of the defect's structures and on the perfect cell, with the atoms held. Those are the states that were stable in r²SCAN or might become so, and the hybrid hasn't tested any other charge. The valence-band top is the perfect cell's highest level, moved by r²SCAN's step from its k-point to the true top, and the gap of 4.0 eV is HSE06's by our DFT code.", "As the Fermi level rises through the gap, the defect's charge goes from +1 to 0. (+1/0) lies 2.37 eV above the valence-band top and 1.61 eV below the conduction-band bottom. No negative state was found to be stable in the gap (though the crossing (0/−1) lies only 0.22 eV inside the conduction band).", "Counting from the valence-band top, the study from r²SCAN's energies, in the same gap, has (+1/0) at 2.22 eV.", "At a charge of 0, with one unpaired electron and 57% of the atoms' spin on one Ge, it has 4 O at 1.71 to 1.81 Å, where Ge had 3 O at 1.91 to 2.17 Å, and lies 0.8 Å off the site, and one O atom has moved 2.0 Å towards the defect's site. At a charge of +1, it has 4 O at 1.75 to 1.83 Å, where Ge had 3 O at 1.91 to 2.17 Å, and lies 0.7 Å off the site, and one O atom has moved 0.8 Å towards the defect's site.", "HSE06 often makes so wide a gap too narrow, by a few tenths of an eV or, in the widest, by over 2 eV, so levels may lie further from one edge or both than is given, and one just inside the true gap may be missed."], "on_the_method": {"known_error": "Twenty donors' levels were 0.13 eV from measured ones on average, but the eight deeper than 0.1 eV were 0.3 off and the worst 1.2."}}, "run_times": {"this_property": ["Our DFT code, r²SCAN single point (28 atoms, 24 k-points): 35 s on 4 vCPUs (Intel Xeon).", "Our DFT code, HSE06 single point with band energies (28 atoms, 12 k-points, bands at 4 k-points): 1.8 min on 16 vCPUs (AMD EPYC).", "Our DFT code, r²SCAN single point with band energies (28 atoms, 48 k-points, bands at 4 k-points): 14 s on 16 vCPUs (Intel Xeon).", "Our DFT code, r²SCAN DFPT Γ-point phonons, permittivity and Born charges with their ground state (28 atoms, 24 k-points, further k-points of its own for the field's response): 50 s on 16 vCPUs (AMD EPYC).", "pydefect, finite-size charge corrections, 9 runs: 2 to 4 s each on 4 vCPUs, summing to 24 s.", "Its runs, timed or not, include those on the perfect crystal, and the semilocal search for the defect's structures."]}}